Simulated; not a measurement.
{"formula": "Eu2Ta2O7Cl2", "space_group": "C2/m", "property": "electric field gradients and quadrupole couplings", "method": {"name": "r²SCAN", "program": "dft", "known_error": "In our tests on 74 crystals, none a known magnet or with a U, 83 quadrupole couplings lay typically 10% from the measured ones, but small ones can be far off, and in four salts with nearly degenerate d orbitals Fe's Mössbauer splittings were mostly 1.6 to 3 times too large."}, "notes": ["The gradients are for atoms at rest. Vzz is the tensor's principal value of largest size. A coupling is the size of eQVzz/h, for the isotope's tabulated quadrupole moment Q (Stone, IAEA, INDC(NDS)-0833, 2021). A site's number counts its element's sites in the structure's order.", "Spin–orbit coupling is left out, which can move the gradients at and beside Eu and Ta. In our tests it moved some heavy elements' by next to nothing, and Bi's in Bi₂Se₃ by over half.", "The gradients are those of the magnetic state, whose order, uneven filling of the orbitals or slight distortion can give a site a gradient or an asymmetry that the structure's symmetry forbids. Where it makes a site's atoms differ, the largest is given. An NQR line leaves out the hyperfine field of that order, which would split it.", "The remaining notes are on the crystal's structure and ground state.", "r²SCAN puts Eu's filled 4f levels too high, which narrows the gap of a compound of divalent Eu or closes it, and its volume can be 5% too small. It also binds trivalent Eu too weakly, by about 0.6 eV for each Eu atom beyond its usual error, in our test against measurement.", "Beside the open 4f shell of trivalent Ce, Eu or Yb, the gap in r²SCAN usually opens at the 4f levels, and was 4 to 8 times too narrow in our tests on five oxides.", "r²SCAN can choose the wrong magnetic order, or give one to a crystal that really has none."], "caution": "The crystal's structure or ground state is in some doubt; see the notes after the results.", "structure": {"cell": {"a": 15.417, "b": 3.9, "c": 6.853, "beta": 114.01}, "sites": [["Eu", "4i", 0.3051, 0, 0.3372], ["Ta", "4i", 0.0344, 0, 0.3007], ["O", "2a", 0, 0, 0], ["O", "4i", 0.0808, 0, 0.6558], ["O", "4i", 0.1765, 0, 0.4371], ["O", "4i", 0.4511, 0, 0.6583], ["Cl", "4i", 0.3208, 0, 0.9336]], "relaxed_in": "r²SCAN", "starting_structure": "a calculated one, made by putting other elements into a structure from the Materials Project or the Crystallography Open Database and relaxing it with the learned potential PET-OMat"}, "values": {"sites": {"Eu": {"Vzz_1e21_V_per_m2": null}, "Ta": {"Vzz_1e21_V_per_m2": 14.2, "asymmetry": 0.02, "isotope": "181Ta", "quadrupole_coupling_size_MHz": 1087, "highest_NQR_line_MHz": 233}, "O1": {"Vzz_1e21_V_per_m2": 2.4, "asymmetry": 0.05, "isotope": "17O", "quadrupole_coupling_size_MHz": 1.48, "highest_NQR_line_MHz": 0.445}, "O2": {"Vzz_1e21_V_per_m2": 0.67, "asymmetry": 0.01, "isotope": "17O", "quadrupole_coupling_size_MHz": 0.414, "highest_NQR_line_MHz": 0.124}, "O3": {"Vzz_1e21_V_per_m2": -2.38, "asymmetry": 0.66, "isotope": "17O", "quadrupole_coupling_size_MHz": 1.47, "highest_NQR_line_MHz": 0.412}, "O4": {"Vzz_1e21_V_per_m2": -2.81, "asymmetry": 0.69, "isotope": "17O", "quadrupole_coupling_size_MHz": 1.74, "highest_NQR_line_MHz": 0.485}, "Cl": {"Vzz_1e21_V_per_m2": 2.98, "asymmetry": 0.63, "Vzz_axis": "at 46° to its shortest bond (to Eu)", "isotope": "35Cl", "quadrupole_coupling_size_MHz": 5.89, "highest_NQR_line_MHz": 3.13}}}, "ground_state": {"method": "r²SCAN", "program": "dft", "energy_above_hull_meV_per_atom": 5, "magnetic_order": "ferromagnetic", "kind_of_order_is_decided_in_this_method": false}, "notes_on_the_results": {"notes": ["In 10²¹ V/m², Vzz comes out as −3.46 (asymmetry 0.22) at Eu. That isn't given as a value, since the f shell isn't half full, and this calculation can't be relied on for which of its orbitals are filled.", "By Löwdin's projections, Cl's p orbital along the axis of Vzz holds 1.77 electrons, and the two across it 1.82 each on average. These counts move charge from anions to cations, so they compare only between sites with like neighbours, and to about 0.03 electron. In our tests an imbalance of under 0.2 electron followed the gradient poorly.", "The remaining notes are on the crystal's structure and ground state.", "Its Eu has a moment of about 6 μB, which marks it as trivalent, or nearly so. The real trivalent ion has no moment in its ground state, since its orbital moment, which is left out here, cancels its spin. r²SCAN also puts its one empty majority-spin 4f level at or just above the Fermi level, which closes any real gap or makes it far too narrow.", "The magnetic order is undecided, since the lowest states are too close to rank with confidence.", "The gap depends on the order: in r²SCAN and on the same k-points, another state, with opposed spins and no net moment, has a gap that is 0.06 eV wider."]}, "run_times": {"this_property": ["r²SCAN single point with electric field gradients (13 atoms, 192 k-points, spin-polarised): 48 s on 16 vCPUs (Intel Xeon).", "r²SCAN single point (13 atoms, 192 k-points, spin-polarised): 44 s on 16 vCPUs (Intel Xeon).", "Together these used 25 vCPU-minutes."]}}